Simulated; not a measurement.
{"formula": "AgAsS2", "space_group": "R-3", "property": "Seebeck coefficient against doping and temperature", "of": {"carriers": "electrons"}, "method": {"name": "Boltzmann equation at a constant relaxation time, on r²SCAN's bands with spin–orbit coupling", "program": "The DFT code and BoltzTraP2 26.3.1", "known_error": "In our only tests with gaps over 1 eV in r²SCAN, on three oxides and TiCoSb, whose gaps reach 2.2 eV, it fell short of all 14 measured coefficients, typically by a third."}, "notes": ["BoltzTraP2 interpolated the bands from 292 k-points that symmetry leaves distinct, and misses further points near the edges by about 1 meV.", "Each mass is that of one parabolic band with as many electrons and the same conductivity or Seebeck coefficient.", "The values without an axis are for grains of all orientations side by side.", "While one sign of carrier conducts, the coefficient depends on how the relaxation time changes with energy, and not on its length. The second set of values has scattering in proportion to the density of states, which in doped crystals missed measurements by more, nearly always falling short, and sometimes had the wrong sign.", "The highest power factor is sought among the dopings of 10¹⁷ to 10²¹ per cm³ that give the coefficient the carriers' own sign, and leave the Fermi level within 0.5 eV of the gap.", "Doping only moves the Fermi level in the static crystal's bands, which is crude at 10²¹ per cm³. Phonon drag and polarons are left out, and whether the crystal can be so doped or so heated isn't calculated.", "The remaining notes are on the crystal's structure and ground state.", "r²SCAN puts Cu's and Ag's filled d levels too high, so such a compound's gap is typically 0.6 to 1.1 eV too narrow, and can close."], "caution": "Some of these results are doubtful; see the notes after them.", "values": {"net_doping_per_cm3": [1e+18, 1e+19, 1e+20, 1e+21], "seebeck_coefficient_microvolt_per_K": {"300 K": [-677, -478, -280, -80], "600 K": [-712, -514, -314, -102], "900 K": [-724, -527, -327, -116]}, "seebeck_coefficient_with_scattering_by_density_of_states_microvolt_per_K": {"300 K": [-678, -480, -282, -80], "600 K": [-715, -517, -317, -107], "900 K": [-731, -533, -333, -125]}, "seebeck_coefficient_by_axis_microvolt_per_K": {"a": {"300 K": [-678, -479, -281, -85], "600 K": [-716, -517, -318, -107], "900 K": [-729, -533, -333, -124]}, "c": {"300 K": [-676, -478, -279, -77], "600 K": [-709, -511, -311, -98], "900 K": [-720, -522, -322, -109]}}, "conductivity_over_relaxation_time_1e18_per_ohm_m_s": {"300 K": [0.017, 0.17, 1.7, 16], "600 K": [0.015, 0.15, 1.5, 13], "900 K": [0.013, 0.13, 1.2, 11]}, "conductivity_over_relaxation_time_by_axis_1e18_per_ohm_m_s": {"a": {"300 K": [0.011, 0.11, 1.1, 10], "600 K": [0.0096, 0.096, 0.95, 8.6], "900 K": [0.0083, 0.082, 0.82, 7.1]}, "c": {"300 K": [0.03, 0.3, 3.0, 27], "600 K": [0.026, 0.26, 2.5, 22], "900 K": [0.021, 0.21, 2.1, 18]}}, "undoped_seebeck_coefficient_microvolt_per_K": {"900 K": -30}, "undoped_seebeck_coefficient_with_scattering_by_density_of_states_microvolt_per_K": {"900 K": -326}, "undoped_seebeck_coefficient_by_axis_microvolt_per_K": {"a": {"900 K": 291}, "c": {"900 K": -531}}, "undoped_conductivity_over_relaxation_time_1e18_per_ohm_m_s": {"900 K": 0.00058}, "undoped_conductivity_over_relaxation_time_by_axis_1e18_per_ohm_m_s": {"a": {"900 K": 0.00053}, "c": {"900 K": 0.00068}}, "undoped_carriers_of_each_sign_per_cm3": {"900 K": 2.4e+16}, "fermi_level_above_the_conduction_band_bottom_eV": {"300 K": [-0.15, -0.09, -0.03, 0.07], "600 K": [-0.34, -0.22, -0.1, 0.05], "900 K": [-0.54, -0.36, -0.18, 0.03]}, "conductivity_mass_in_electron_masses": {"300 K": [1.7, 1.7, 1.7, 1.8], "600 K": [1.9, 1.9, 1.9, 2.1], "900 K": [2.2, 2.2, 2.3, 2.6]}, "seebeck_mass_in_electron_masses": {"300 K": [4.1, 4.1, 4.0, 2.8], "600 K": [2.7, 2.7, 2.6, 1.8], "900 K": [2.0, 2.0, 2.0, 1.4]}, "highest_power_factor_over_relaxation_time_1e10_W_per_m_K2_s": {"300 K": 17, "600 K": 21, "900 K": 20}, "doping_at_that_power_factor_per_cm3": {"300 K": 3e+20, "600 K": 4e+20, "900 K": 4e+20}, "seebeck_coefficient_at_that_power_factor_microvolt_per_K": {"300 K": -177, "600 K": -194, "900 K": -200}, "gap_of_these_bands_eV": 1.7}, "structure": {"cell": {"a": 13.924, "c": 9.473}, "sites": [["Ag", "18f", -0.0013, 0.4144, 0.1805], ["As", "18f", 0.0443, 0.8801, 0.7995], ["S", "18f", 0.0244, 0.5839, 0.329], ["S", "18f", 0.0424, 0.8811, 0.3161]], "relaxed_in": "r²SCAN", "starting_structure": "a measured one from the Crystallography Open Database"}, "ground_state": {"method": "r²SCAN", "program": "dft", "energy_above_hull_meV_per_atom": 0, "magnetic_order": "none"}, "notes_on_the_results": {"notes": ["The bands have a gap of 1.70 eV, against a gap of 1.71 eV without spin–orbit coupling.", "Within 0.3 eV of their bottom, the conduction bands have minima at the zone-boundary point k = (0.5, 0, 0.5) (one valley) and at a point near k = (1, 0, 0.06) (2 valleys, 0.04 eV higher). Here k is in the reciprocal axes of the conventional cell. Valleys with a barrier of under 15 meV between them count as one.", "The undoped values hang on the gap, and the coefficient above all on the assumption that electrons and holes have the same relaxation time. At 900 K they hold only for a perfect crystal, since a real one's defects can outnumber so few carriers. At 900 K the coefficient can be tens of μV/K off, since the sums count no state over 18 kT from the Fermi level. At 300 and 600 K the gap is too wide for the sums to give them."]}, "run_times": {"this_property": ["r²SCAN+SOC single point with band energies, 5 runs (24 atoms, 3×3×3 k-mesh): from 34 s (bands at 19 k-points) to 89 s (bands at 78 k-points) on 16 vCPUs (AMD EPYC), summing to 6.2 min.", "BoltzTraP2, band interpolation and Boltzmann transport (24 atoms, 20 bands, 292 irreducible k-points): 6 s on 4 vCPUs (AMD EPYC).", "BoltzTraP2, band interpolation and search for valleys (24 atoms, 20 bands, 292 irreducible k-points): 3 s on 4 vCPUs (AMD EPYC).", "Together these used 99 vCPU-minutes."]}}